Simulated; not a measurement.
{"formula": "LuCr4Cm3O12", "space_group": "Pm", "property": "altermagnetism and spin splitting", "method": {"name": "r²SCAN+U (U = 1 eV on Cr)", "program": "dft", "known_error": "Its classing of a given order agreed with a second analysis for all 137 antiferromagnets in our tests, so it is as sure as the calculated order and structure."}, "notes": ["The values leave out spin–orbit coupling.", "The remaining notes are on the crystal's structure and ground state.", "Nearly all the compounds of Cm from which the hull is built are copies of like elements' compounds, so a missing competing phase is likelier than usual.", "In our tests on oxides, the gap in r²SCAN with a U missed measured ones by 0.5 eV on average, and was about as often too wide as too narrow.", "With spin–orbit coupling a gap in r²SCAN+U is usually too narrow, so it needn't be nearer the real one than the gap without.", "r²SCAN+U can choose the wrong magnetic order, or give one to a crystal that really has none."], "caution": "The crystal's structure or ground state is in some doubt; see the notes after the results.", "values": {"is_altermagnet": false, "largest_spin_moment_within_a_sphere_μB": 6.35}, "structure": {"cell": {"a": 5.317, "b": 7.648, "c": 5.555, "beta": 89.94}, "sites": [["Lu", "1a", 0.002, 0, -0.0006], ["Cr", "2c", 0.022, 0.2472, 0.5656], ["Cr", "2c", 0.5193, 0.2461, 0.067], ["Cm", "1a", 0.5358, 0, 0.5071], ["Cm", "1b", 0.0357, 0.5, 0.1217], ["Cm", "1b", 0.5058, 0.5, 0.6248], ["O", "1a", 0.1134, 0, 0.6081], ["O", "1a", 0.4049, 0, 0.0921], ["O", "1b", 0.6113, 0.5, 0.0439], ["O", "1b", 0.9304, 0.5, 0.5387], ["O", "2c", 0.2233, 0.2956, 0.8612], ["O", "2c", 0.3243, 0.2961, 0.3652], ["O", "2c", 0.7286, 0.1974, 0.7768], ["O", "2c", 0.8283, 0.1917, 0.2619]], "relaxed_in": "r²SCAN+U (U = 1 eV on Cr)", "starting_structure": "a guess, made by putting other elements into another crystal's structure, with its cell estimated from like compounds, by learned potentials and a fit to DFT's volumes"}, "ground_state": {"method": "r²SCAN+U", "program": "dft", "energy_above_hull_meV_per_atom": 6, "magnetic_order": "antiferromagnetic"}, "notes_on_the_results": {"notes": ["In the calculated order, spins are opposed in all of the Cm1–Cr2 pairs at 3.09 Å and in none of the Cm3–Cr2 pairs at 3.13 Å. An element's sites are numbered as they come in the structure. The real crystal's pattern can be another.", "It isn't an altermagnet, since a translation takes one spin's atoms to the other's, which makes the two spins' bands the same at every k-point. None of the orders that were searched is one.", "The remaining notes are on the crystal's structure and ground state.", "The ground state's band edges weren't searched for again with spin–orbit coupling, so its gap with that may be too wide."]}}